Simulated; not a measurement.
{"formula": "BaAg2InTe4", "space_group": "I-42m", "property": "plasma frequency and Fermi velocity", "method": {"name": "r²SCAN+rVV10", "program": "The DFT code and BoltzTraP2 26.3.1", "known_error": "In our tests on 28 metals, its plasma frequencies missed the measured ones by 13% in the median and were mostly too high, most of all in the magnets Fe and FeSn, at 1.7 and 2.6 times the measured."}, "notes": ["BoltzTraP2 interpolated the bands from 94 irreducible k-points. The sums over the Fermi surface are at 300 K, without spin–orbit coupling. The plasma frequency is Drude's, unscreened. All electrons are taken to have one mean free path λ, which isn't calculated. Correlations that make electrons heavier are left out."], "values": {"plasma_frequency_eV": 2.13, "rms_fermi_velocity_1e5_m_per_s": 3.39, "resistivity_times_mean_free_path_1e-16_ohm_m2": 43.6, "lowest_plasma_frequency_eV": 1.03, "highest_plasma_frequency_eV": 2.51, "resistivity_times_mean_free_path_along_best_axis_1e-16_ohm_m2": 32.6, "resistivity_times_mean_free_path_along_worst_axis_1e-16_ohm_m2": 132}, "structure": {"cell": {"a": 7.737, "c": 8.678}, "sites": [["Ag", "4d", 0, 0.5, 0.25], ["Ba", "2a", 0, 0, 0], ["In", "2b", 0, 0, 0.5], ["Te", "8i", 0.2095, 0.2095, 0.3146]], "relaxed_in": "r²SCAN+rVV10", "starting_structure": "a calculated one from the Alexandria database"}, "ground_state": {"method": "r²SCAN+rVV10", "program": "dft", "energy_above_hull_meV_per_atom": 55, "magnetic_order": "none"}, "notes_on_the_results": {"notes": ["The plasma frequency is 2.51 eV in the ab plane and 1.03 along c, with a root mean square of 2.13. On their own k-mesh, these sums have 0.49 states per eV and atom at the Fermi level.", "The resistivity times λ is 32.6 × 10⁻¹⁶ Ω m² in the ab plane and 132 along c, with a harmonic mean of 43.6."]}, "run_times": {"this_property": ["r²SCAN+rVV10 single point with band energies (8 atoms, 192 k-points, bands at 40 k-points): 32 s on 4 vCPUs (AMD EPYC).", "r²SCAN+rVV10 single point with band energies, 2 runs (8 atoms, 192 k-points): 15 s (bands at 94 k-points) and 37 s (bands at 320 k-points) on 16 vCPUs (AMD EPYC).", "BoltzTraP2, band interpolation and Boltzmann transport, 2 runs (8 atoms, 2 bands): 2 s (40 irreducible k-points) and 2 s (94 irreducible k-points) on 4 vCPUs (AMD EPYC).", "Together these used 16 vCPU-minutes."]}}